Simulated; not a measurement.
{"property": "capture of carriers at a defect's level", "host": "diamond", "formula": "C", "space_group": "Fd-3m", "defect": "N on a site of C next to a vacancy of C", "symbol": "N_C–v_C", "level": "(+1/0)", "series": ["Capture at the levels of N_C–v_C in diamond", "Capture at the (+1/0) level of N_C in diamond, alone and with a neighbouring defect", "Capture at the (+1/0) level of v_C in diamond, alone and with a neighbouring defect"], "method": "Every value is calculated by DFT, and not measured, in our plane-wave PAW DFT code. Each is under its method's name: the screened hybrid HSE06; DD-r²SCAN, which is r²SCAN with a share of 1/ε∞ = 0.173 of unscreened exact exchange; the middle-range hybrid HISS; or plain r²SCAN, whose gap is too narrow. The cell has 216 sites, on r²SCAN's lattice, with a shifted 2×2×2 k-mesh and smooth cutoffs centred on 480 eV (HSE06 and HISS) and 510 eV (DD-r²SCAN and r²SCAN). Each charge's start came from a search of many sites, shapes and spins in r²SCAN and HSE06, on an earlier build. HSE06 relaxed those starts. To find two states that a downhill path joins, one charge's structure is then given the other charge and relaxed. Each method relaxed both states at those spins, and followed each along the line through the minima, with closed shells kept unpolarised. Lower electronic states were searched for at both minima's structures, and not at the other points. The points take a looser SCF tolerance than the default, which moved a test's energy by under 0.2 meV. Where the carrier leaves its orbital on the defect, the difference of the two curves is extended as a straight line. Levels have Kumagai and Oba's correction (Phys. Rev. B 89, 195205), and count from that method's own band edges. Cross-sections follow Alkauskas, Yan and Van de Walle (Phys. Rev. B 90, 075202), on each method's anharmonic curves. All take HSE06's electron–phonon coupling with the bands within 26 meV of the edge, uncorrected for the cell's charge, and a point charge's Sommerfeld factor at HSE06's harmonic mean mass. That analysis is by our own code. There is no spin–orbit coupling, dispersion term, vibrational entropy or narrowing of the gap by vibrations.", "lab_check": {"result": "This kind missed most of the marks that were set before it was compared with measurements. Only its levels passed. The figures are HSE06's, mostly for Si, Ge and GaN, and no gate oxide or silicon nitride was checked.", "levels": "Passed in HSE06 and DD-r²SCAN, and missed in the other two. 55 of 57 were found, and missed by 0.13 eV on average (10% of the gap), and by up to 0.67. DD-r²SCAN's missed by 0.13, HISS's by 0.18 and r²SCAN's by 0.28. Differences within a host missed by 0.14 eV, which is 90% of their mean size, though those over 0.2 eV had the right sign in 93% of pairs. The only three in oxides (Ga₂O₃ and ZnO) were all about 0.4 eV too shallow (34 to 71% of their depth). HSE06's gaps of GaN and AlN are 8% too narrow, and the other hybrids' 5 to 16% too wide. Oxides' gaps may be further off.", "relaxation_energies": "Missed. 20 were too large by 0.17 eV on average (53% of the measured mean), as an offset and not a factor, and the other hybrids' were larger still. In GaN about 0.07 eV of that comes from how the measured ones are defined. Changes within a host were good to 28%, and those over 0.1 eV had the right sign in 96% of pairs. Ten phonon energies were 37% too low, largely as they leave out the ions beyond the cell.", "light": "Missed. All 16 energies were too low, by 0.45 eV on average (17%; DD-r²SCAN's missed by 12% and HISS's by 11%) and by up to 1.3 in ZnO, though changes over 0.2 eV within a host all had the right sign. Ten widths in GaN were within 11% on average, but their order was unreliable.", "cross_sections": "Missed badly. 30 of 44 got a value. The 16 that release under three times their relaxation energy were off by a median factor of 10, and by up to 10⁵. The other 14 were off by a median factor of about 6,000, and by up to 10¹⁰ or more, nearly all too low, as were all 7 at attractive centres.", "barriers": "Missed. The cross-sections' own had a value for only 11, which missed by 0.02 eV on average, or as much as their size. Of the 16 classical barriers on the curves, 8 were under 0.1 eV, and the rest were 0.12 to 2.3 eV. So a high barrier or a small cross-section here doesn't show that the real capture is slow."}, "known_error": "A random sample, of 69 levels of 25 defects, was repeated in HSE06 in a cell about twice as large, at one k-point. In gaps over 2 eV the levels moved by 0.3% of the gap on average, the relaxation energies by 1.5% of their mean and the barriers by 5% of theirs. In narrower gaps those were 1.3%, 7% and 27%, the last mostly in a few cases. Cross-sections typically moved under twofold, but at worst by over 10⁵ (in Ge). By the later, fuller set of those repeats, about one in nine distances between the minima, and one in seven Huang–Rhys factors, moved by 10% or more. Searching 26 crossings in all coordinates changed their barriers by about 20% of their mean, and lowered 5 by over 0.1 eV. In a small cell, VASP's HSE06 repeated 172 sums of the two relaxation energies to 0.3% of their mean in the wider gaps, and to 0.5% in the narrower. In one more it ended in another electronic state, and was 55% higher. A barrier that rests on an extended curve is rough. Searching 61 defects again, with three times the random moves, found a lower state at 7 of their 183 stable charges (4%).", "definitions": "Q is the mass-weighted distance along the straight line from the higher charge's minimum (x = 0) to the lower's (x = 1). A charge's relaxation energy is its energy at the other's structure above its own minimum. Its phonon energy is from the cell's curvature along Q about that minimum, and its Huang–Rhys factor counts the phonons in its relaxation. A barrier on the curves is the least classical energy at which the two states meet, with the carrier at its band's edge. Tunnelling or a crossing off the line can make a real activation energy far lower, and a repulsive centre's field adds to it. Marcus's is (released − λ)²/4λ, for the mean relaxation energy λ, where the two are within twofold. A capture is inverted if it releases more than the final charge's relaxation energy. Light's energies are vertical ones, between the level and that band's edge. They're given where they lie in the gap and both charges keep the carrier on the defect, and don't show that it glows. A width is at half height, for a Gaussian. It takes one vibration along the line for all those in the cell, and so is narrower than they would give wherever soft and stiff ones both take part. A cross-section is for direct capture by many phonons alone, into one final structure, and is the coefficient over √(3kT/m), with the density-of-states mass. It leaves out capture through excited or hydrogen-like states, other vibrations, Auger capture and light, so a real one can be far larger. The carrier is taken to be in its band, though many oxides trap holes by themselves. A host's atom between the sites, with an empty site beside it, has sometimes just swung aside by about 1 Å, with its bonds whole. A small v is a vacancy.", "notes_with_values_in_HSE06_unless_they_name_another_method": ["Some of these results are doubtful; see the notes after them."], "band_gap_eV": {"HSE06": 5.3, "DD-r²SCAN": 5.59, "HISS": 6.02, "r²SCAN": 4.36}, "level_above_valence_band_eV": {"HSE06": 0.87, "DD-r²SCAN": 0.72, "HISS": 0.76, "r²SCAN": 0.46}, "distance_between_the_minima_u½Å": {"HSE06": 0.39, "DD-r²SCAN": 0.34, "HISS": 0.32, "r²SCAN": 0.36}, "longest_move_of_an_atom_Å": {"HSE06": 0.04, "DD-r²SCAN": 0.04, "HISS": 0.04, "r²SCAN": 0.04}, "states": [{"charge": 1, "net_spin_μB": 0, "structure_in_HSE06": "One N lies on a 4-fold site of C, with 3 C at 1.48 Å. A 4-fold site of C is empty, 1.69 Å from the N.", "relaxation_energy_eV": {"HSE06": 0.12, "DD-r²SCAN": 0.11, "HISS": 0.12, "r²SCAN": 0.11}, "phonon_energy_meV": {"HSE06": 81, "DD-r²SCAN": 87, "HISS": 101, "r²SCAN": 84}, "Huang_Rhys_factor": {"HSE06": 1.5, "DD-r²SCAN": 1.2, "HISS": 1.2, "r²SCAN": 1.4}}, {"charge": 0, "net_spin_μB": 1, "structure_in_HSE06": "One N lies on a 4-fold site of C, with 3 C at 1.47 to 1.48 Å. A 4-fold site of C is empty, 1.67 Å from the N.", "relaxation_energy_eV": {"HSE06": 0.13, "DD-r²SCAN": 0.12, "HISS": 0.13, "r²SCAN": 0.12}, "phonon_energy_meV": {"HSE06": 84, "DD-r²SCAN": 94, "HISS": 106, "r²SCAN": 87}, "Huang_Rhys_factor": {"HSE06": 1.5, "DD-r²SCAN": 1.3, "HISS": 1.2, "r²SCAN": 1.4}}], "electron_capture": {"reaction": "N_C–v_C(+1) + e⁻ → N_C–v_C(0)", "centre": "attractive", "energy_released_eV": {"HSE06": 4.43, "DD-r²SCAN": 4.86, "HISS": 5.26, "r²SCAN": 3.9}, "barrier_on_the_curves_eV": {"HSE06": "over 2.5", "DD-r²SCAN": "over 2.5", "HISS": "over 2.5", "r²SCAN": "over 2.5"}, "Marcus's_barrier_eV": {"HSE06": "over 2.5", "DD-r²SCAN": "over 2.5", "HISS": "over 2.5", "r²SCAN": "over 2.5"}, "emitted_light_eV": {"HSE06": 4.3, "DD-r²SCAN": 4.74, "HISS": 5.13, "r²SCAN": 3.78}, "its_width_at_0_K_eV": {"HSE06": 0.24, "DD-r²SCAN": 0.26, "HISS": 0.28, "r²SCAN": 0.24}, "absorbed_light_that_frees_the_carrier_eV": {"HSE06": 4.55, "DD-r²SCAN": 4.97, "HISS": 5.38, "r²SCAN": 4.01}, "doubts_on_the_cross_section": "In HSE06 the capture releases over three times its relaxation energy, where one vibration gives far too little, and other routes usually take over. An attractive centre often captures much faster through its hydrogen-like states.", "direct_multiphonon_cross_section_at_300_K_cm²": {"HSE06": "under 1e-24", "DD-r²SCAN": "under 1e-24", "HISS": "under 1e-24", "r²SCAN": "under 1e-24"}, "in_HSE06": {"coupling_eV_per_u½Å": 0.0066, "coupling_taken_at": "N_C–v_C(0)", "Sommerfeld_factor_at_300_K": 17.0}}, "hole_capture": {"reaction": "N_C–v_C(0) + h⁺ → N_C–v_C(+1)", "centre": "neutral", "energy_released_eV": {"HSE06": 0.87, "DD-r²SCAN": 0.72, "HISS": 0.76, "r²SCAN": 0.46}, "barrier_on_the_curves_eV": {"DD-r²SCAN": "not found, as too few points count", "HISS": "over 2.5"}, "Marcus's_barrier_eV": {"HSE06": 1.14, "DD-r²SCAN": 0.8, "HISS": 0.78, "r²SCAN": 0.26}, "emitted_light_eV": {"HSE06": 0.75, "DD-r²SCAN": 0.61, "HISS": 0.64, "r²SCAN": 0.35}, "its_width_at_0_K_eV": {"HSE06": 0.23, "DD-r²SCAN": 0.22, "HISS": 0.25, "r²SCAN": 0.23}, "absorbed_light_that_frees_the_carrier_eV": {"HSE06": 0.99, "DD-r²SCAN": 0.85, "HISS": 0.89, "r²SCAN": 0.58}, "doubts_on_the_cross_section": "In HSE06 the capture releases over three times its relaxation energy, where one vibration gives far too little, and other routes usually take over. The coupling is that of one of several orbitals of nearly the same energy, so the carrier's own may differ.", "direct_multiphonon_cross_section_at_300_K_cm²": {"HSE06": 1.1e-20, "HISS": 2e-21, "r²SCAN": 1.7e-17}, "its_range_among_the_hybrids_in_decades": 0.7}, "agreement_between_methods": {"the_level_lies": {"in the gap's lower half": "HSE06, DD-r²SCAN, HISS and r²SCAN"}, "the_lower_barrier_on_the_curves_is": {"the hole's": "HSE06 and r²SCAN", "neither, within 0.05 eV or both too high": "HISS"}, "the_electron's_capture_is": {"inverted": "HSE06, DD-r²SCAN, HISS and r²SCAN"}, "the_hole's_capture_is": {"inverted": "HSE06, DD-r²SCAN, HISS and r²SCAN"}, "range_of_λ_among_the_hybrids_as_percent_of_its_mean": 9}, "atoms_in_HSE06": {"orbital_that_takes_the_carrier": "By Löwdin's projections at x = 0.5 and one k-point, which can make like atoms differ, it has 35% on C5 (mostly p) and 35% on C4 (mostly p), and 7% on the half of the atoms that is furthest from the defect.", "bonds_and_near_distances_that_change_most_Å_from_+1_to_0": ["C4–C5 2.681 → 2.751", "C16–C8 1.581 → 1.552", "C9–C17 1.581 → 1.552", "C6–N1 2.754 → 2.726", "C14–C11 1.581 → 1.562", "C13–C10 1.581 → 1.562", "C12–C18 1.581 → 1.565", "C15–C7 1.581 → 1.565"], "shortest_distances_between_a_vacancy's_neighbours_Å": ["C–C 2.68 → 2.68 (2.52 in the perfect crystal)", "C–C 2.68 → 2.68 (2.52 in the perfect crystal)", "C–C 2.68 → 2.75 (2.52 in the perfect crystal)", "C–N 2.75 → 2.73 (2.52 in the perfect crystal)", "C–N 2.75 → 2.74 (2.52 in the perfect crystal)", "C–N 2.75 → 2.74 (2.52 in the perfect crystal)"], "columns": "atom | place at x = 0, in Å from the defect's middle | move to x = 1, in Å | moments at x = 0 and 1, in μB", "nearest_atoms": ["N1 | 0.49 -0.49 0.49 | -0.01 0.01 -0.01 | 0.00 0.02", "C1 | 1.30 -1.30 -0.44 | -0.01 0.01 -0.01 | 0.00 0.00", "C2 | 1.30 0.44 1.30 | -0.01 0.01 -0.01 | 0.00 0.00", "C3 | -0.44 -1.30 1.30 | -0.01 0.01 -0.01 | 0.00 0.00", "C4 | -1.46 -0.43 -1.46 | 0.02 -0.03 -0.02 | 0.00 0.51", "C5 | -1.46 1.46 0.44 | 0.02 0.02 0.03 | 0.00 0.51", "C6 | 0.44 1.46 -1.46 | 0.00 -0.01 0.01 | 0.00 -0.41", "C7 | 1.26 2.24 -0.48 | 0.01 0.01 -0.01 | 0.00 -0.02", "C8 | -0.48 2.24 1.26 | -0.01 0.03 0.03 | 0.00 0.03", "C9 | -0.48 -1.26 -2.24 | -0.01 -0.03 -0.03 | 0.00 0.03", "C10 | -2.24 -1.26 -0.48 | 0.00 -0.01 -0.01 | 0.00 0.03", "C11 | -2.24 0.48 1.26 | 0.00 0.01 0.01 | 0.00 0.03", "C12 | 1.26 0.48 -2.24 | 0.01 0.01 -0.01 | 0.00 -0.02", "C13 | -3.16 -2.18 -1.38 | 0.00 -0.01 0.01 | 0.00 0.03", "C14 | -3.16 1.38 2.18 | 0.00 -0.01 0.01 | 0.00 0.03", "C15 | 2.18 3.16 -1.38 | 0.00 0.00 0.01 | 0.00 -0.03", "C16 | -1.38 3.16 2.18 | 0.01 0.01 0.01 | 0.00 0.03", "C17 | -1.38 -2.18 -3.16 | 0.01 -0.01 -0.01 | 0.00 0.03", "C18 | 2.18 1.38 -3.16 | 0.00 -0.01 0.00 | 0.00 -0.03"]}, "curves_in_HSE06": {"columns": "x | Q in u½Å | the cell's energy in eV above its own minimum, of N_C–v_C(+1) | of N_C–v_C(0). Brackets mark a point that the curve leaves out, as one charge's electrons are changing their state there or before it, and a dash one that wasn't obtained.", "points": ["-4.83 | -1.86 | 2.592 | 4.061", "-3.51 | -1.35 | 1.393 | 2.466", "-2.28 | -0.88 | 0.594 | 1.316", "-1.09 | -0.42 | 0.138 | 0.541", "0.00 | 0.00 | 0.000 | 0.125", "0.25 | 0.10 | 0.007 | 0.071", "0.50 | 0.19 | 0.030 | 0.032", "0.75 | 0.29 | 0.067 | 0.008", "1.00 | 0.39 | 0.119 | 0.000", "2.05 | 0.79 | 0.509 | 0.142", "3.16 | 1.22 | 1.221 | 0.604", "4.27 | 1.65 | 2.264 | 1.405", "5.43 | 2.09 | 3.705 | 2.606"]}, "host_crystal": {"primitive_cell_Å": ["0.0000 1.7799 -1.7799", "-1.7799 -1.7799 0.0000", "0.0000 1.7799 1.7799"], "supercell_matrix": [[-3, 0, 3], [-3, 0, -3], [-3, -6, -3]], "nearest_image_Å": 10.7, "means_over_directions_in_r²SCAN": {"optical_permittivity": 5.78, "static_permittivity": 5.78}, "masses_of_one_band_and_valley_in_HSE06": {"electron": {"density_of_states": 0.48, "harmonic_mean": 0.37}, "hole": {"density_of_states": 0.61, "harmonic_mean": 0.33}}}, "notes_on_the_results": {"notes_with_values_in_HSE06_unless_they_name_another_method": ["N_C–v_C(0) has opposed moments, and may be a broken-symmetry stand-in for its true spin state.", "In HSE06 a second electron changes its orbital between the two states, so a real capture probably passes through an excited state.", "In HISS the bound on the hole's barrier holds only on this straight line. Two parabolas with the mean relaxation energy would cross at under half that height, so a bent path may be far lower."]}, "run_times": ["HSE06 relaxation and search for lower electronic states in our DFT code, 3 runs (215 atoms): 31 to 63 s each on one H100.", "HSE06 in our DFT code: both charges' relaxations, the points of both curves, and the searches for lower electronic states (215 atoms): 353 s on one H100.", "HSE06 relaxation of the perfect supercell, and band edges in the primitive cell, in our DFT code (216 atoms): 11 s on one H200.", "HSE06 electron–phonon couplings with the band edges in our DFT code (215 atoms): 142 s on one H100.", "DD-r²SCAN in our DFT code: both charges' relaxations, the points of both curves, and the searches for lower electronic states (215 atoms): 551 s on one H100.", "DD-r²SCAN relaxation of the perfect supercell, and band edges in the primitive cell, in our DFT code (216 atoms): 16 s on one H200.", "HISS in our DFT code: both charges' relaxations, the points of both curves, and the searches for lower electronic states (215 atoms): 556 s on one H100.", "HISS relaxation of the perfect supercell, and band edges in the primitive cell, in our DFT code (216 atoms): 32 s on one H200.", "r²SCAN in our DFT code: both charges' relaxations, the points of both curves, and the searches for lower electronic states (215 atoms): 2,393 s on 32 vCPUs (Intel Xeon 6975P-C).", "r²SCAN relaxation of the perfect supercell, and band edges in the primitive cell, in our DFT code (216 atoms): 22 s on 32 vCPUs (AMD EPYC)."]}